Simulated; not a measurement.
{"formula": "Nb3Ga2", "space_group": "P4/mbm", "property": "surface energy and work function", "of": {"face": "(1 1 0)", "terminations": ["Nb2Ga2, with Ga at 1.22 Å beneath it as cut", "Ga, with Nb at 0.49 Å beneath it as cut"]}, "method": {"name": "r²SCAN on a slab", "program": "dft", "known_error": "In our r²SCAN tests, work functions were 0.2 eV too low on average and up to 0.7 (37 faces of 16 crystals), and five elements' mean surface energies within 21% of measurement; compounds' are untested."}, "notes": ["The surface stress is rough: in our test on one face of a metal, it went from 0.8 to 1.9 N/m with the mesh and the thickness.", "The cut breaks 29.2 Nb–Ga (2.73 to 2.74 Å), 14.6 Nb–Nb (3.09 to 3.43 Å) and 2.9 Ga–Ga (2.45 Å) bonds per nm², for the two new faces together.", "The slab's two sides differ, so its energy and stress are their means, and any pair of numbers is in the order of the terminations.", "The slab is bare and stoichiometric. A learned potential (PET-OMat) chose its cut and starting positions, from which r²SCAN relaxed it, with its middle held. A reconstruction may have been missed, and no other thickness was tried."], "values": {"mean_surface_energy_J_per_m2": 2.59, "work_function_eV": [4.44, 4.03], "mean_tensile_surface_stress_averaged_over_directions_N_per_m": 1.5, "outer_atoms_move_out_from_slab_middle_A": [{"Nb": -0.36, "Ga": 0.13}, {"Ga": 0.0}]}, "structure": {"cell": {"a": 6.904, "c": 3.511}, "sites": [["Nb", "2a", 0, 0, 0], ["Nb", "4h", 0.1758, 0.6758, 0.5], ["Ga", "4g", 0.3746, 0.8746, 0]], "relaxed_in": "r²SCAN", "starting_structure": "a measured one from the Crystallography Open Database", "slab": {"atoms": 30, "thickness_A": 14.6, "surface_cell": {"a": 3.51, "b": 9.76, "gamma": 90.0}}}, "ground_state": {"method": "r²SCAN", "program": "dft", "energy_above_hull_meV_per_atom": 0, "magnetic_order": "none"}, "notes_on_the_results": {"notes": ["Another cut of this face gives 2.65 J/m²."]}, "run_times": {"this_property": ["The learned potential PET-OMat, first guess at the structure, which DFT may not use (10 atoms): 9 s on 4 vCPUs (AMD EPYC).", "The learned potential PET-OMat, screening and relaxations of candidate slabs, 3 runs (at most 112 atoms): from 26 s (1 face) to 3.9 min (11 faces) on 16 vCPUs, summing to 5.3 min.", "r²SCAN relaxation in a fixed cell, 6 runs (cell with vacuum): from 41 s (40 atoms, 33 k-points, 6 steps) to 5.4 min (100 atoms, 12 k-points, 7 steps) on 16 vCPUs (AMD EPYC), summing to 11 min.", "r²SCAN single point, 11 runs: from 18 s (10 atoms, 1,280 k-points) to 3.2 min (100 atoms, 24 k-points, cell with vacuum) on 16 vCPUs (AMD EPYC), summing to 12 min.", "Together these used 7.5 vCPU-hours.", "These runs were for 6 cuts of its faces together."]}}